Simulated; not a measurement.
{"formula": "SrWON2", "space_group": "P1", "property": "self-trapping of a carrier as a small polaron", "of": {"carrier": "electron"}, "method": {"name": "r²SCAN supercell at one k-point, searched from several distortions in PBEsol, with the carrier's self-interaction avoided by taking its energy from an orbital of the distorted, neutral cell and its forces from a run with a twentieth of it", "program": "VASP 6.6.1, with our DFT code for the permittivities", "known_error": "In 34 cases in oxides and halides, of which only three were free holes, it agreed with measurement on whether a carrier traps itself."}, "notes": ["A starting distortion around a single atom was calculated for W, and for no other element. A lower state may have been missed, since the starting structures covered three of the four sites of W.", "Only a few of the crystal's bonds and sites were distorted, so a trap elsewhere isn't ruled out.", "The values leave out spin–orbit coupling."], "structure": {"cell": {"a": 5.613, "b": 5.664, "c": 9.802, "alpha": 74.53, "beta": 73.71, "gamma": 60.72}, "sites": [["Sr", "1a", 0, 0, 0], ["Sr", "1a", 0.2345, 0.2729, 0.2445], ["Sr", "1a", 0.4874, 0.5349, 0.4836], ["Sr", "1a", 0.7432, 0.7678, 0.7451], ["W", "1a", 0.1028, 0.1576, 0.6115], ["W", "1a", 0.386, 0.3946, 0.8575], ["W", "1a", 0.6352, 0.6164, 0.1075], ["W", "1a", 0.8409, 0.9211, 0.3731], ["O", "1a", 0.2469, 0.7507, 0.2658], ["O", "1a", 0.2693, 0.1867, 0.7797], ["O", "1a", 0.4949, 0.0039, 0.036], ["O", "1a", 0.773, 0.7159, 0.2675], ["N", "1a", 0.0091, 0.5044, 0.5214], ["N", "1a", 0.2609, 0.7146, 0.7431], ["N", "1a", 0.4762, 0.5272, 0.0013], ["N", "1a", 0.5114, 1.0057, 0.5053], ["N", "1a", 0.7396, 0.2472, 0.2466], ["N", "1a", 0.7596, 0.2258, 0.7665], ["N", "1a", 0.9836, 0.507, 1.0007], ["N", "1a", 0.9972, 0.029, 0.4967]], "relaxed_in": "r²SCAN", "starting_structure": "a calculated one from the Open Quantum Materials Database"}, "values": {"trapping_energy_eV": 0.0}, "ground_state": {"method": "r²SCAN", "program": "our DFT code", "energy_above_hull_meV_per_atom": 0, "magnetic_order": "none"}, "notes_on_the_results": {"notes": ["The supercell has 60 atoms, and its images lie 9.7 Å apart. In that cell, at one mean-value k-point, away from Γ, VASP relaxed four starting distortions with PBEsol, in which none bound the electron, and then the likeliest of them with r²SCAN. In r²SCAN, at that k-point, the undistorted cell's lowest empty orbital is 68% on W, 23% on N and 7% on O, counting only what lies within spheres about the atoms, which would miss much of it if it is s-like.", "No self-trapped electron was found. From the likeliest starting structure it spread too far to count as localised in both functionals, even when the forces that it exerts on the atoms were artificially increased. So the trapping energy is given as 0. A large polaron, wider than the cell, isn't ruled out.", "The remaining notes are on the crystal's structure and ground state.", "At its size, the gap in r²SCAN is typically 20 to 40% too narrow, by our tests, and can be under half the real one."]}, "run_times": {"this_property": ["Our DFT code, r²SCAN single point (20 atoms, 32 k-points): 16 s on 4 vCPUs (AMD EPYC).", "Our DFT code, r²SCAN DFPT Γ-point phonons, permittivity and Born charges with their ground state (20 atoms, 108 k-points, further k-points of its own for the field's response): 4.7 min on 16 vCPUs (AMD EPYC).", "pydefect, finite-size charge corrections: 2 s on 4 vCPUs (Intel Xeon)."]}}